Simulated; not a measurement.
{"formula": "Cd2GeP4", "space_group": "Pnma", "property": "point defect", "of": {"defect": "P vacancy", "site": ["P", "4c", 0.0992, 0.25, 0.9621]}, "method": {"name": "r²SCAN supercell at one k-point, searched from several starting structures in PBEsol, corrected for its size, and set against HSE06's band edges", "program": "VASP 6.6.1, with our DFT code for the band edges and the permittivity, and pydefect 0.10.1 for the correction"}, "caution": "Some of these results are doubtful; see the notes after them.", "structure": {"cell": {"a": 7.056, "b": 7.043, "c": 12.35}, "sites": [["Cd", "8d", 0.0914, 0.0185, 0.1331], ["Ge", "4c", 0.418, 0.25, 0.9206], ["P", "4c", 0.0959, 0.25, 0.4168], ["P", "4c", 0.0992, 0.25, 0.9621], ["P", "8d", 0.0433, 0.5151, 0.6708]], "relaxed_in": "r²SCAN", "starting_structure": "a guess, made by putting other elements into another crystal's structure, and relaxing or resizing it with learned potentials"}, "values": {"host_band_gap_eV": 1.26, "stable_charges": [1, 0, -1, -2], "transition_levels": [{"charges": "+1/0", "above_valence_band_eV": 0.59, "below_conduction_band_eV": 0.68}, {"charges": "0/-1", "above_valence_band_eV": 0.67, "below_conduction_band_eV": 0.59}, {"charges": "-1/-2", "above_valence_band_eV": 1.02, "below_conduction_band_eV": 0.24}], "formation_energy_with_fermi_level_at_valence_band_top_eV": {"+1": 0.94, "0": 1.53, "-1": 2.2, "-2": 3.22, "-3": 4.54}, "formation_energy_with_fermi_level_in_mid_gap_eV": 1.53, "growth_for_these_energies": {"favours_the_defect": "most", "chemical_potentials_from_elements_at_0_K_eV": {"P": -0.27}, "in_equilibrium_with": ["the phases into which the crystal would decompose, in its place", "solid CdP₂ from the Materials Project", "solid Cd₃P₂ from the Materials Project"]}, "opposite_growth": {"chemical_potentials_from_elements_at_0_K_eV": {"P": -0.05}, "in_equilibrium_with": ["the phases into which the crystal would decompose, in its place", "solid CdP₂ from the Materials Project", "solid CdP₄ from the Materials Project"], "adds_to_formation_energy_eV": 0.22}, "unpaired_electrons": {"+1": 0, "0": 1, "-1": null, "-2": 1}, "capture_of_a_carrier": {"charge_before": -1, "captures": "hole", "zero_phonon_line_eV": 0.67, "relaxation_energy_eV": 0.15, "mean_phonon_energy_meV": 20, "huang_rhys_factor": null, "classical_barrier_to_nonradiative_capture_eV": 0.46, "emission_peak_if_radiative_eV": 0.53, "emission_width_at_300_K_eV": 0.21}}, "ground_state": {"method": "r²SCAN", "program": "our DFT code", "energy_above_hull_meV_per_atom": 31, "magnetic_order": "none"}, "notes_on_the_results": {"notes": ["Charges from +3 to −3 were calculated, in a supercell of 56 atoms whose images lie 10.0 Å apart. There, at one mean-value k-point, away from Γ, VASP relaxed 19 defect structures with PBEsol, and then, with r²SCAN, the best at each charge that the defect held. A relaxation stops, often at its first step in the second functional, once it is predicted to gain under 4 meV more in the first or 8 meV in the second, and that gain is counted. One that runs out of steps may have up to 50 meV left. The size correction (after Kumagai and Oba) uses a static permittivity of 13.5 to 15.4 by axis. Of three sites it is on the one that is lowest at a charge of +1, by 0.73 and 0.80 eV in PBEsol. Its other charges were started only there, and on another site its levels may differ.", "Aligned by the mean electrostatic potential, HSE06's valence-band top lies 0.24 eV below r²SCAN's, and its conduction-band bottom 0.16 eV above r²SCAN's, whose gap is 0.87 eV with the supercell's settings. Unless it is said below, a deep level stays put while those edges move, so its depth changes by that edge's shift.", "At a charge of +1, its nearest Ge (at first 2.31 Å away) moves about 0.3 Å inwards, and its 4 nearest Cd (at first 2.60 to 2.67 Å away) move by up to 0.3 Å outwards. At a charge of 0, with one unpaired electron and 41% of the atoms' spin on two Cd and one Ge, its nearest Ge (at first 2.31 Å away) moves about 0.3 Å inwards, and its 4 nearest Cd (at first 2.60 to 2.67 Å away) move by up to 0.2 Å outwards and 0.2 Å inwards. At a charge of −1, its nearest Ge (at first 2.31 Å away) moves about 0.3 Å inwards, and its 4 nearest Cd (at first 2.60 to 2.67 Å away) move by 0.1 to 0.4 Å inwards. At a charge of −2, with one unpaired electron and 39% of the atoms' spin on two Cd and one Ge, its nearest Ge (at first 2.31 Å away) moves about 0.25 Å inwards, and its 4 nearest Cd (at first 2.60 to 2.67 Å away) move by 0.1 to 0.4 Å inwards.", "These energies put the crystal 31 meV per atom above its competing phases of other formulas, so it is taken as level with them, which narrows the chemical potentials' range or fixes them.", "At a charge of −1 the defect can capture a hole from the valence-band top, which frees 0.67 eV. The atoms then move, by 11.1 amu^½ Å in mass-weighted distance, and give 0.15 eV to phonons, so the emission peaks at 0.53 eV. Of that relaxation, 0.03 eV is the correction for the cell's size, mostly for the ions' polarisation beyond it. The motion and its forces are only those within the cell. By the forces that set off that motion, the phonons' mean energy is 20 meV, and so the Huang–Rhys factor is 7.5. That makes the band 0.13 eV wide at half its height in the cold, and 0.21 eV at 300 K. The two states' parabolas cross 0.46 eV up, which is the classical barrier to capture without light. Any error in HSE06's gap passes into these energies. Stiff modes rule the phonons' mean energy, and far softer ones the atoms' motion, so that Huang–Rhys factor can't be trusted. In our tests in GaN, this method's emission peaks were 0.15 to 0.9 eV too low.", "The spin isn't settled, since with two unpaired electrons the charge of −1 lies only about 0.11 eV higher than with none. That near the conduction-band bottom, and at so high a charge, (−1/−2) may not lie in the gap at all, given the error of the correction for the cell's size.", "The charge 0 is stable by only 0.04 eV, which is within this method's error, so it may not be stable at all. Each charge's spin was chosen at a k-point that splits degenerate levels, and in PBEsol unless another came close there, so a higher one may be the true one.", "The remaining notes are on the crystal's structure and ground state.", "At its size, the gap in r²SCAN is typically 20 to 40% too narrow, by our tests, and can be under half the real one."], "on_the_method": {"known_error": "This sort of defect wasn't checked systematically, but donors' levels deeper than 0.1 eV were 0.4 eV from measured ones on average, and anion vacancies' 0.6 eV; formation energies were 0.5 eV off for Schottky and Frenkel pairs, nearly all in halides, and a like calculation of neutral oxygen vacancies was 0.8 eV off."}}, "run_times": {"this_property": ["Our DFT code, r²SCAN single point (28 atoms, 18 k-points): 19 s on 4 vCPUs (AMD EPYC).", "Our DFT code, HSE06 single point with band energies (28 atoms, 24 k-points, bands at 6 k-points): 4.4 min on 32 vCPUs (AMD EPYC).", "Our DFT code, r²SCAN single point with band energies (28 atoms, 32 k-points, bands at 4 k-points): 36 s on 4 vCPUs (AMD EPYC).", "Our DFT code, r²SCAN DFPT Γ-point phonons, permittivity and Born charges with their ground state (28 atoms, 48 k-points, 320-point k-mesh for the density and further k-points of its own for the field's response): 7.6 min on 16 vCPUs (AMD EPYC).", "pydefect, finite-size charge corrections, 22 runs: 2 to 3 s each on 4 vCPUs, summing to 55 s.", "Its runs, timed or not, include those on the perfect crystal, and any on an element, but not those behind its hull of competing phases."]}}